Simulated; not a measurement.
{"formula": "Ag2NiSnF8", "space_group": "P2/m", "property": "refractive index and optical absorption", "method": {"name": "r²SCAN+U by independent particles, moved to HSE06's gap, without excitons, local fields, phonons or spin–orbit coupling", "program": "dft", "known_error": "We have no test on magnets, and in our tests on 54 other crystals with direct gaps over 1.2 eV, it missed the refractive index measured below the gap by 3% on average."}, "notes": ["In a magnet one shift for all transitions is crude, and those within an ion's own shell, which colour many such crystals, are missing.", "Spin–orbit coupling, which is left out, narrows the band gap by an estimated 0.07 eV, and may move the onsets by as much.", "The onsets share the error of HSE06's gap. In our tests on 44 magnetic insulators of 3d metals, HSE06 missed the measured gap, mostly an edge of absorption, by 0.7 eV on average, and was usually too wide.", "The remaining notes are on the crystal's structure and ground state.", "In our tests on five chlorides and bromides, the gap in r²SCAN with a U was up to 1.5 eV too narrow. We have tested no fluoride, whose gap may be several eV too narrow.", "r²SCAN+U can choose the wrong magnetic order, or give one to a crystal that really has none."], "values": {"refractive_index_at_long_wavelengths": 1.57, "electronic_permittivity": 2.45, "refractive_index_at_589_nm": 1.59, "refractive_index_at_589_nm_by_polarisation": {"at 33° from a": 1.56, "along b": 1.6, "at 35° from c": 1.6}, "birefringence_at_long_wavelengths": 0.042, "birefringence_at_589_nm": 0.047, "abbe_number": 35, "onset_of_direct_absorption_at_1_per_μm_eV": 3.8, "onset_above_band_gap_eV": 0.64, "onset_of_direct_absorption_at_10_per_μm_eV": 5.12, "direct_absorption_at_589_nm_per_μm": 0, "efficiency_of_an_ideal_solar_cell_0.5_μm_thick_by_direct_absorption_percent": 0.7}, "structure": {"cell": {"a": 5.054, "b": 6.361, "c": 5.578, "beta": 91.76}, "sites": [["Ag", "2i", 0, 0.23, 0], ["Ni", "1g", 0.5, 0, 0.5], ["Sn", "1h", 0.5, 0.5, 0.5], ["F", "2m", 0.2725, 0, 0.223], ["F", "2n", 0.264, 0.5, 0.2143], ["F", "4o", 0.2947, 0.263, 0.6372]], "relaxed_in": "r²SCAN+U (U = 2.4 eV on Ni)", "starting_structure": "a calculated one from the Alexandria database"}, "ground_state": {"method": "r²SCAN+U", "program": "dft", "energy_above_hull_meV_per_atom": 80, "magnetic_order": "antiferromagnetic"}, "notes_on_the_results": {"notes": ["Every transition is moved up by 1.43 eV, which makes the least direct gap 3.22 eV, as in HSE06. The band gap in HSE06 is 3.15 eV, and without phonons nothing is absorbed between the two.", "The transition across r²SCAN+U's least direct gap is forbidden or nearly so: its Kane energy 2|p|²/m is under 0.01 eV. The first transition at that point whose mean Kane energy is 1 eV or more lies 3.02 eV higher.", "Direct absorption that is under 1 per μm, but can still matter in a thick piece, begins at the least direct gap of 3.22 eV.", "Some polarisation reaches 1 per μm at 3.64 eV, and at 3.91 eV all of them do, a spread of 0.27 eV. The first polarisation lies along b and the last at 22° from a, 90° apart.", "Up to 10 eV, the mean ε₂, smoothed, has peaks of 0.82 at 5.3 eV and 1.8 at 9.4 eV.", "Sunlight (AM1.5G) offers 1.2 mA/cm² above the band gap of 3.15 eV, of which a film 500 nm thick on a mirror, with no reflection at its front, absorbs 0.3 by direct transitions. With only the radiative loss of a perfect absorber with that gap, a film's efficiency would be 0.7%."]}, "run_times": {"this_property": ["HSE06 single point with band energies (24 atoms, 30 k-points, bands at 4 k-points, spin-polarised): 98 s on 16 vCPUs (AMD EPYC).", "r²SCAN+U single point with independent-particle optics, 2 runs (24 atoms, 120 k-points, spin-polarised): 61 s (1 k-point for the optics, 45 empty bands) and 22 min (86 empty bands) on 16 vCPUs (AMD EPYC).", "Together these used 6.5 vCPU-hours."]}}